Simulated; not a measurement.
{"formula": "C32H30N6O6V2", "space_group": "P-1", "property": "band gap", "method": {"name": "HSE06, without phonons or spin–orbit coupling, but for the values that name the coupling", "program": "dft", "known_error": ""}, "notes": ["Coordinates of k are in the reciprocal axes of the conventional cell."], "structure": {"cell": {"a": 6.494, "b": 9.997, "c": 11.687, "alpha": 98.42, "beta": 101.59, "gamma": 101.95}, "sites": [["N", "2i", 0.1273, 0.2505, 0.0686], ["N", "2i", 0.2397, 0.1077, 0.2458], ["N", "2i", 0.2803, 0.3884, 0.2994], ["H", "2i", 0.0411, 0.6106, 0.9898], ["H", "2i", 0.0141, 0.9183, 0.2069], ["H", "2i", 0.1764, 0.8142, 0.4433], ["H", "2i", 0.1432, 0.551, 0.2692], ["H", "2i", 0.1735, 0.344, 0.5654], ["H", "2i", 0.1966, 0.4605, 0.8723], ["H", "2i", 0.1795, 0.9817, 0.0773], ["H", "2i", 0.2003, 0.6001, 0.5818], ["H", "2i", 0.273, 0.9138, 0.2895], ["H", "2i", 0.3992, 0.175, 0.425], ["H", "2i", 0.423, 0.8384, 0.67], ["H", "2i", 0.4594, 0.0517, 0.1439], ["H", "2i", 0.4374, 0.8287, 0.0083], ["H", "2i", 0.5077, 0.3512, 0.8659], ["H", "2i", 0.4931, 0.7341, 0.3564], ["V", "2i", 0.037, 0.7805, 0.7906], ["C", "2i", 0.0248, 0.8995, 0.5727], ["C", "2i", 0.0753, 0.9933, 0.3943], ["C", "2i", 0.0936, 0.3441, 1], ["C", "2i", 0.0986, 0.897, 0.4677], ["C", "2i", 0.1504, 0.9754, 0.2808], ["C", "2i", 0.2242, 0.3813, 0.9241], ["C", "2i", 0.2889, 0.1878, 0.062], ["C", "2i", 0.2941, 0.5247, 0.305], ["C", "2i", 0.2995, 0.0745, 0.1314], ["C", "2i", 0.3269, 0.4193, 0.604], ["C", "2i", 0.3411, 0.5604, 0.611], ["C", "2i", 0.398, 0.3203, 0.9212], ["C", "2i", 0.43, 0.2216, 0.9899], ["C", "2i", 0.4283, 0.1932, 0.3387], ["C", "2i", 0.4582, 0.3463, 0.3406], ["C", "2i", 0.4871, 0.6244, 0.3533], ["O", "2i", 0.0467, 0.7976, 0.6327], ["O", "2i", 0.1561, 0.6549, 0.8126], ["O", "2i", 0.1993, 0.9266, 0.8688]], "relaxed_in": "r²SCAN+rVV10", "starting_structure": "a measured one from the Crystallography Open Database"}, "values": {"band_gap_eV": 2.88, "gap_type": "indirect", "valence_top_at": "zone-boundary point k = (0.5, 0, −0.5)", "conduction_bottom_at": "zone-boundary point k = (0, 0.5, −0.5)", "least_direct_gap_eV": 2.94, "least_direct_gap_at": "zone-boundary point k = (0, 0.5, −0.5)", "band_gap_with_spin_orbit_eV": 2.88}, "ground_state": {"method": "r²SCAN+rVV10", "program": "dft", "energy_above_hull_meV_per_atom": 196, "band_gap_eV": 2.09, "magnetic_order": "none"}, "notes_on_the_results": {"notes": ["Spin–orbit coupling doesn't change the gap in r²SCAN on this structure, and so is taken not to change HSE06's."]}, "run_times": {"this_property": ["HSE06 single point with band energies (76 atoms, 12 k-points, bands at 4 k-points): 58 s on 32 vCPUs (Intel Xeon).", "r²SCAN single point, 2 runs (76 atoms): 10 s (18 k-points) and 43 s (72 k-points) on 16 vCPUs (Intel Xeon).", "r²SCAN single point with band energies, 2 runs (76 atoms, 18 k-points): 43 s (bands at 59 k-points) and 86 s (bands at 87 k-points) on 16 vCPUs (Intel Xeon).", "r²SCAN+SOC single point with band energies (76 atoms, 18 k-points, with a search for the band edges over many further k-points): 53 s on 16 vCPUs (Intel Xeon).", "Together these used 94 vCPU-minutes.", "Of these, the runs added for a study of the band edges with spin–orbit coupling (methods run: r²SCAN, r²SCAN+SOC) used 63 vCPU-minutes.", "A calculation may also rest on runs that weren't added for it."]}}